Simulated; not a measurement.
{"formula": "C10H16N2S2", "space_group": "C2/c", "property": "electric field gradients and quadrupole couplings", "method": {"name": "r²SCAN+rVV10", "program": "dft", "known_error": "In our tests on 74 crystals, 83 quadrupole couplings of various elements lay typically 10% from the measured ones, and within 25% four times in five, though small ones can be far off."}, "notes": ["The gradients are for atoms at rest. Vzz is the tensor's principal value of largest size. A coupling is the size of eQVzz/h, for the isotope's tabulated quadrupole moment Q (Stone, IAEA, INDC(NDS)-0833, 2021). A site's number counts its element's sites in the structure's order.", "Our tests had no ²H, and no ¹⁴N in a molecule. Where water or a CH₃, NH₃ or NH₄ group turns, a measured coupling is an average, and can be far smaller.", "The remaining notes are on the crystal's structure and ground state.", "In a crystal of molecules, the gap in r²SCAN+rVV10 was typically 35 to 45% narrower than by G₀W₀ in our tests."], "caution": "Some of these results are doubtful; see the notes after them.", "structure": {"cell": {"a": 20.591, "b": 5.539, "c": 10.918, "beta": 122.15}, "sites": [["C", "8f", 0.0394, 0.2338, 0.3207], ["C", "8f", 0.0549, 0.4548, 0.4182], ["C", "8f", 0.1036, 0.2328, 0.2918], ["C", "8f", 0.1326, 0.4465, 0.9547], ["C", "8f", 0.2215, 0.4678, 0.3703], ["H", "8f", 0.0105, 0.4076, 0.863], ["H", "8f", 0.0433, 0.0668, 0.3782], ["H", "8f", 0.0559, 0.4029, 0.5154], ["H", "8f", 0.1309, 0.2556, 0.9284], ["H", "8f", 0.1781, 0.471, 0.0684], ["H", "8f", 0.2156, 0.3583, 0.8179], ["H", "8f", 0.2331, 0.326, 0.3154], ["H", "8f", 0.2314, 0.0185, 0.5167], ["N", "8f", 0.1516, 0.4124, 0.365], ["S", "8f", 0.1123, 0.0319, 0.1872]], "relaxed_in": "r²SCAN+rVV10", "starting_structure": "a measured one from the Crystallography Open Database"}, "values": {"sites": {"C1": {"Vzz_1e21_V_per_m2": -1.08, "asymmetry": 0.62}, "C2": {"Vzz_1e21_V_per_m2": 1.1, "asymmetry": 0.92}, "C3": {"Vzz_1e21_V_per_m2": 3.4, "asymmetry": 0.59}, "C4": {"Vzz_1e21_V_per_m2": 3.24, "asymmetry": 0.16}, "C5": {"Vzz_1e21_V_per_m2": 3.24, "asymmetry": 0.16}, "H1": {"Vzz_1e21_V_per_m2": 2.7, "asymmetry": 0.03, "isotope": "2H", "quadrupole_coupling_size_MHz": 0.187, "highest_NQR_line_MHz": 0.141}, "H2": {"Vzz_1e21_V_per_m2": 2.61, "asymmetry": 0.01, "isotope": "2H", "quadrupole_coupling_size_MHz": 0.18, "highest_NQR_line_MHz": 0.136}, "H3": {"Vzz_1e21_V_per_m2": 2.78, "asymmetry": 0.01, "isotope": "2H", "quadrupole_coupling_size_MHz": 0.192, "highest_NQR_line_MHz": 0.145}, "H4": {"Vzz_1e21_V_per_m2": 2.7, "asymmetry": 0.04, "isotope": "2H", "quadrupole_coupling_size_MHz": 0.186, "highest_NQR_line_MHz": 0.142}, "H5": {"Vzz_1e21_V_per_m2": 2.68, "asymmetry": 0.05, "isotope": "2H", "quadrupole_coupling_size_MHz": 0.185, "highest_NQR_line_MHz": 0.141}, "H6": {"Vzz_1e21_V_per_m2": 2.69, "asymmetry": 0.05, "isotope": "2H", "quadrupole_coupling_size_MHz": 0.186, "highest_NQR_line_MHz": 0.142}, "H7": {"Vzz_1e21_V_per_m2": 2.75, "asymmetry": 0.04, "isotope": "2H", "quadrupole_coupling_size_MHz": 0.19, "highest_NQR_line_MHz": 0.145}, "H8": {"Vzz_1e21_V_per_m2": 2.7, "asymmetry": 0.07, "isotope": "2H", "quadrupole_coupling_size_MHz": 0.186, "highest_NQR_line_MHz": 0.143}, "N": {"Vzz_1e21_V_per_m2": -6.12, "asymmetry": 0.03, "Vzz_axis": "at 89° to its shortest bond (to C)", "isotope": "14N", "quadrupole_coupling_size_MHz": 3.03, "highest_NQR_line_MHz": 2.29}, "S": {"Vzz_1e21_V_per_m2": 18.5, "asymmetry": 0.95, "isotope": "33S", "quadrupole_coupling_size_MHz": 31.0, "highest_NQR_line_MHz": 17.7}}}, "ground_state": {"method": "r²SCAN+rVV10", "program": "dft", "energy_above_hull_meV_per_atom": 121, "magnetic_order": "none"}, "notes_on_the_results": {"notes": ["Among the atoms of N, Vzz lies along 2 different directions.", "By Löwdin's projections, N's p orbital along the axis of Vzz holds 1.48 electrons, and the two across it 1.18 each on average. These counts move charge from anions to cations, so they compare only between sites with like neighbours, and to about 0.03 electron. In our tests such counts followed large changes of a gradient, but not always those of about 10%.", "Where the asymmetry is near 1, Vzz's sign and axis say little.", "The remaining notes are on the crystal's structure and ground state.", "Its volume ends 6% smaller than in the measured structure from which it began. The calculation leaves out thermal and zero-point expansion."]}, "run_times": {"this_property": ["r²SCAN+rVV10 single point with electric field gradients (60 atoms, 96 k-points): 16 s on 16 vCPUs (AMD EPYC).", "r²SCAN+rVV10 single point (60 atoms, 96 k-points): 31 s on 16 vCPUs (AMD EPYC).", "Together these used 13 vCPU-minutes."]}}